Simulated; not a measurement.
{"formula": "Li2CO3", "space_group": "C2/c", "property": "relaxed structure and ground state", "method": {"name": "LAK", "program": "VASP 6.6.1", "in_general": "The crystal is relaxed with density functional theory in VASP, a plane-wave PAW code, using LAK, a meta-GGA functional, with spin. DFT starts from a learned potential's guess (PET-MAD or PET-OMat) where that lies near the starting structure, and from the starting structure too where the guess goes far. A few collinear magnetic orders are tried wherever a moment survives, and the relaxation keeps the starting symmetry unless such an order lowers it. All this is at 0 K, for perfectly ordered crystals, without zero-point energy, spin–orbit coupling, a Hubbard U or long-range dispersion forces. VASP gives the energies, forces and stresses, and our own optimiser moves the atoms and the cell, with the stress corrected for the finite cutoff."}, "values": {"volume_Å3_per_atom": 9.61, "density_g_per_cm3": 2.13, "formation_energy_eV_per_atom": -2.046, "band_gap_eV": 5.9, "least_direct_gap_eV": 6.03, "magnetic_order": "none"}, "structure": {"cell": {"a": 8.326, "b": 4.972, "c": 6.125, "beta": 114.57}, "sites": [["Li", "8f", 0.197, 0.0547, 0.3343], ["C", "4e", 0, 0.5676, 0.25], ["O", "4e", 0, 0.824, 0.25], ["O", "8f", 0.1472, 0.4366, 0.3137]], "relaxed_in": "LAK", "starting_structure": "a measured one from the Crystallography Open Database", "before_relaxation": {"space_group": "C2/c", "cell": {"a": 8.353, "b": 4.974, "c": 6.189, "beta": 114.68}, "sites": [["Li", "8f", 0.1955, 0.0557, 0.3312], ["C", "4e", 0, 0.5676, 0.25], ["O", "4e", 0, 0.8231, 0.25], ["O", "8f", 0.1468, 0.4366, 0.3136]]}}, "measured": ["Measured at an unlisted temperature: a = 8.353 Å, b = 4.974 Å, c = 6.189 Å and β = 114.68° (Idemoto et al., Journal of Physics and Chemistry of Solids, 1998; COD 9009642). The relaxed volume is 1.3% smaller. In the measured cell, the relaxed fractional coordinates put every atom within 0.02 Å of its measured place."], "notes_on_the_results": {"notes": ["Relaxed Li₂CO₃: space group C2/c, 12 atoms in the primitive cell, 9.61 Å³ per atom, 2.13 g/cm³", "Neighbours: Li has 4 O at 1.89 to 2.00 Å [LiO₄ tetrahedron, angles 94 to 116°]. C has 3 O (1 at 1.28 and 2 at 1.30 Å). O1 has 1 C at 1.28 Å and 2 Li at 1.89 Å. O2 has 1 C at 1.30 Å and 3 Li (1 at 1.94, 1 at 1.96 and 1 at 2.00 Å). The shortest Li–Li distance is 2.68 Å.", "Formation energy: −2.046 eV per atom, from bcc Li (space group Im-3m), graphite (space group P6_3/mmc) and O₂ molecules.", "Magnetism: no moments survive from a start with parallel spins.", "Band gap (LAK): 5.90 eV, indirect, from a point near k = (0, 0.67, 0) to a point near k = (0.18, 0, −0.06). The least direct gap is 6.03 eV, at a point near k = (0.3, 0, −0.13). Here k is in the reciprocal axes of the conventional cell."]}, "run_times": {"this_calculation": ["VASP, LAK single point, 2 runs (12 atoms): 2.0 min (45 k-points, spin-polarised, light settings) and 2.6 min (180 k-points) on 4 vCPUs (AMD EPYC).", "The learned potential PET-OMat, finite-difference Hessian to precondition DFT's relaxation (12 atoms): 11 s on 4 vCPUs (Intel Xeon).", "VASP, LAK relaxation (12 atoms, 45 k-points, 3 steps): 2.4 min on 16 vCPUs (AMD EPYC).", "VASP, LAK single point with band energies (12 atoms, 72 k-points, bands at 194 k-points): 6.2 min on 4 vCPUs (AMD EPYC).", "Together these used 82 vCPU-minutes."]}}